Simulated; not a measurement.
{"formula": "Sr3LaMg4", "space_group": "P4/mmm", "property": "magnetic ground state among collinear orders", "method": {"name": "r²SCAN", "program": "dft", "known_error": "On metals with no moment on V to Ni or in an f shell in our tests, it told rightly whether a magnet has a net moment or is an antiferromagnet in 4 of 7, gave moments to 7 of 18 that have no magnetic order, and made weak magnets' moments several times too large. Its competing phases and elements may have used any of our builds. Put on one zero, their energies agreed within 0.13 meV per atom in nine of ten, but about one magnetic run in fifty ended in another state."}, "notes": ["The moments are spins alone, and a site's is that within a sphere whose radius is about 0.4 of its atom's shortest bond.", "The polarisation is averaged over about 0.1 eV."], "caution": "Some of these results are doubtful; see the notes after them.", "values": {"magnetic_order": "ferromagnetic", "kind_of_order_is_decided_in_this_method": false, "net_moment_μB_per_formula_unit": 0.43, "magnetisation_T": 0.018, "site_moments_μB": {"La": 0.17}, "spin_polarisation_at_fermi_level_percent": 2, "list_of_orders": [{"order": "parallel spins", "energy_meV_per_magnetic_atom": 0}, {"order": "spins opposed in all of the La–La pairs at 16.63 Å", "energy_meV_per_magnetic_atom": 0.3}, {"order": "no moments", "energy_meV_per_magnetic_atom": 19.8}]}, "structure": {"cell": {"a": 4.142, "c": 16.576}, "sites": [["Sr", "1a", 0, 0, 0], ["Sr", "2g", 0, 0, 0.2565], ["La", "1b", 0, 0, 0.5], ["Mg", "2h", 0.5, 0.5, 0.1265], ["Mg", "2h", 0.5, 0.5, 0.3875]], "relaxed_in": "r²SCAN", "starting_structure": "a calculated one from the Alexandria database"}, "ground_state": {"method": "r²SCAN", "program": "dft", "energy_above_hull_meV_per_atom": 39}, "notes_on_the_results": {"notes": ["By their coarse meshes of k-points, the list's energies can be several meV off.", "The magnetic order is undecided, since the lowest states are too close to rank with confidence. One of them has opposed spins and no net moment, and the values are for another. DFT often gives a metal weak moments that the real one lacks, so this one's may not be real.", "This is the lowest state found from eight collinear starts. The list's distances and energies, per La, are from rougher runs with fewer k-points, on the structure relaxed from parallel spins. With the two compared states relaxed and with the full k-points, the best other state lies 0.2 meV per La higher."]}}